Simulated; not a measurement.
{"formula": "MgHg3Se4", "space_group": "P-43m", "property": "point defect", "of": {"defect": "Hg vacancy"}, "method": {"name": "r²SCAN+rVV10 supercell at one k-point, searched from several starting structures in PBEsol, corrected for its size, and set against HSE06's band edges", "program": "VASP 6.6.1, with our DFT code for the band edges and the permittivity, and pydefect 0.10.1 for the correction"}, "notes": ["Charges from +4 to −2 were calculated, in a supercell of 48 atoms whose images lie 10.5 Å apart. There, at one mean-value k-point, away from Γ, VASP relaxed 27 defect structures with PBEsol, and then, with r²SCAN+rVV10, the best at each charge that the defect held. A relaxation stops, often at its first step in the second functional, once it is predicted to gain under 4 meV more in the first or 8 meV in the second, and that gain is counted. One that runs out of steps may have up to 50 meV left. The size correction (after Kumagai and Oba) uses a static permittivity of 18.2, from our DFT code's perturbation theory with r²SCAN. That functional gives this crystal a direct gap of only 0.33 eV, so the permittivity is a rough one, from a coarse k-mesh that avoids the points of high symmetry.", "Only the nearest neighbours are listed, so longer bonds may be left out.", "The remaining notes are on the crystal's structure and ground state.", "The ground state's two gaps alone don't show whether spin–orbit coupling has inverted the bands."], "caution": "Some of these results are doubtful; see the notes after them.", "structure": {"cell": {"a": 6.089}, "sites": [["Mg", "1a", 0, 0, 0], ["Hg", "3c", 0, 0.5, 0.5], ["Se", "4e", 0.2437, 0.2437, 0.2437]], "relaxed_in": "r²SCAN+rVV10", "starting_structure": "a calculated one, made by putting other elements into a structure from the Materials Project or the Crystallography Open Database and relaxing it with the learned potential PET-OMat"}, "values": {"stable_charges": null, "transition_levels": null, "formation_energy_with_fermi_level_at_valence_band_top_eV": null, "formation_energy_with_fermi_level_in_mid_gap_eV": null}, "ground_state": {"method": "r²SCAN+rVV10", "program": "our DFT code", "energy_above_hull_meV_per_atom": 37, "magnetic_order": "none"}, "notes_on_the_results": {"notes": ["The band edges are HSE06's, by our DFT code, 0.8 eV apart. Aligned by the mean electrostatic potential, HSE06's valence-band top lies 0.25 eV below r²SCAN+rVV10's, and its conduction-band bottom 0.24 eV above r²SCAN+rVV10's, whose gap is 0.28 eV with the supercell's settings. These values leave out spin–orbit coupling, which narrows the ground state's gap by 0.10 eV. Unless it is said below, a deep level stays put while those edges move, so its depth changes by that edge's shift.", "The defect's levels aren't settled, since at a charge of +4 the whole cell rearranged. Started from the same rearrangement, the perfect supercell gains nothing that matters in PBEsol, so the rearrangement is the defect's own, and reaches too far for this cell.", "The study goes on without counting those runs of the defect, so none of the numbers below is settled. That leaves no calculated state at a charge of +4, though one there may be stable. It may lie far lower, so any formation energy below may be far too high, and any charge beyond those that were calculated is a guess. As the Fermi level rises through the gap, the defect's charge goes from +2 to 0, then −2. (+2/0) lies 0.30 eV above the valence-band top and 0.47 eV below the conduction-band bottom. It takes more than one electron at once, and there the charge +1 lies at most 0.30 eV higher (which is what a free hole adds to the charge of 0), so the size of any negative U isn't known. (0/−2) lies 0.43 eV above the valence-band top and 0.34 eV below the conduction-band bottom. It takes more than one electron at once, but there the charge −1 lies 0.09 eV higher with its hole self-trapped (and its self-interaction taken out), so near that a negative U isn't shown.", "At a charge of −2, its 4 nearest Se (at first 2.66 Å away) move about 0.3 Å inwards. At a charge of 0, one Se atom nearby moves 1.0 Å towards the site, and then has 1 Se at 2.41 Å, 1 Mg at 2.67 Å and 1 Hg at 2.70 Å, while one other Se atom moves 0.9 Å towards the site. At a charge of +2, one Se atom nearby moves 2.2 Å towards the site, and then has 2 Se at 2.39 Å.", "Formation energy, not settled: 1.70 eV with the Fermi level in mid-gap (1.10 eV at the valence-band top and 1.03 eV at the conduction-band bottom), under the conditions of growth that favour the defect most, with a chemical potential, counted from the element at 0 K, of −0.44 eV for Hg, in equilibrium with solid HgSe from the Materials Project, solid MgSe from the Materials Project and solid MgSe₂ from the Materials Project. Under the conditions that favour it least, it costs 0.44 eV more. These energies put the crystal 37 meV per atom above its competing phases of other formulas, so it is taken as level with them, which narrows the chemical potentials' range or fixes them.", "At a charge of −1 the defect can capture an electron from the conduction-band bottom, which frees 0.42 eV. Its luminescence isn't settled, since its levels aren't, so these numbers are only for information. The atoms then move, by 8.7 amu^½ Å in mass-weighted distance, and give 0.47 eV to phonons, which is more than that, so it gives off no light. Of that relaxation, 0.13 eV is the correction for the cell's size, mostly for the ions' polarisation beyond it. The motion and its forces are only those within the cell. By the forces that set off that motion, the phonons' mean energy is 14 meV, and so the Huang–Rhys factor is 34. The two states' parabolas cross 0.00 eV up, which is the classical barrier to capture without light. Any error in HSE06's gap passes into these energies. This capture is at the level (−1/−2), 0.34 eV above the valence-band top and 0.42 eV below the conduction-band bottom. That isn't among the levels above, since the state at a charge of −1 misses being stable by 0.09 eV where it comes nearest. In that state the hole traps itself. 58% of its orbital is on one Se, with 6% on another Se nearby. The first Se's bond to Mg, of 2.55 Å, lengthens by 0.04 Å, and its 2 bonds to Hg, of 2.60 Å, lengthen by 0.09 Å. The Se moves 0.50 Å relative to those neighbours.", "At a charge of 0 or above, the vacancy's holes can bond the anions around it in many ways. So further starting structures brought those anions together, or moved one towards the empty site. The most promising new structures, if any, were also relaxed in r²SCAN+rVV10, and count where it finds them clearly lower. A still lower one isn't ruled out. That near the valence-band top, and at so high a charge, (+2/0) may not lie in the gap at all, given the error of the correction for the cell's size.", "These further numbers aren't settled. A state at a charge of +4 isn't counted, since the whole cell rearranged. If it is counted, then by r²SCAN+rVV10's own states, at +4, +3, +2, +1, 0, −1 and −2, without the trapped one, the uncounted state at a charge of +4 misses being stable by 0.00 eV.", "Another form of this crystal is 1 meV per atom lower, so this one may be unstable to a distortion that this supercell can't hold.", "The remaining notes are on the crystal's structure and ground state.", "In r²SCAN+rVV10, a gap as narrow as this crystal's is often half the real one, or less."], "on_the_method": {"known_error": "This sort of defect wasn't checked systematically, but donors' levels deeper than 0.1 eV were 0.4 eV from measured ones on average, and anion vacancies' 0.6 eV; formation energies were 0.5 eV off for Schottky and Frenkel pairs, nearly all in halides, and a like calculation of neutral oxygen vacancies was 0.8 eV off."}}, "run_times": {"this_property": ["Our DFT code, r²SCAN single point, 2 runs (8 atoms): 5 s (54 k-points) and 7 s (256 k-points) on 4 vCPUs (AMD EPYC).", "Our DFT code, r²SCAN single point with band energies, 3 runs (8 atoms, 5×5×5 k-mesh): from 6 s (bands at 2 k-points) to 10 s (bands at 36 k-points) on 4 vCPUs (AMD EPYC), summing to 25 s.", "Our DFT code, HSE06 single point with band energies (8 atoms, 5×5×5 k-mesh, bands at 1 k-point): 47 s on 16 vCPUs (AMD EPYC).", "Our DFT code, r²SCAN single point with band energies (8 atoms, 5×5×5 k-mesh, bands at 4 k-points): 7 s on 4 vCPUs (AMD EPYC).", "Our DFT code, r²SCAN DFPT permittivity and Born charges with their ground state (8 atoms, 32 k-points): 3.6 min on 4 vCPUs (AMD EPYC).", "Our DFT code, r²SCAN DFPT Γ-point phonons with their ground state (8 atoms, 32 k-points): 11 min on 4 vCPUs (AMD EPYC).", "pydefect, finite-size charge corrections, 33 runs: 2 to 3 s each on 4 vCPUs, summing to 81 s.", "Its runs, timed or not, include those on the perfect crystal, and any on an element, but not those behind its hull of competing phases."]}}